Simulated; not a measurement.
{"formula": "C10H6F3LiN6", "space_group": "P-1", "property": "spin–orbit splittings at the band edges", "method": {"name": "r²SCAN with spin–orbit coupling", "program": "dft", "known_error": "In our tests on 11 semiconductors with no atom heavier than tellurium, r²SCAN's split-off energies were typically 5% under the measured ones (in Carrier and Wei, arXiv:cond-mat/0403409), while its gaps are usually too narrow, and its spin splittings have had only one test against measurement (Sakano et al., arXiv:1205.3005)."}, "notes": ["The bands, and so the gap, were made self-consistent with spin–orbit coupling, with no atom moved.", "The crystal has an inversion, which with time reversal keeps every level twofold, so no band's spins are split.", "Coordinates of k are in the reciprocal axes of the conventional cell.", "The remaining notes are on the crystal's structure and ground state.", "In a crystal of molecules, the gap in r²SCAN+rVV10 was typically 35 to 45% narrower than by G₀W₀ in our tests."], "structure": {"cell": {"a": 8.336, "b": 8.564, "c": 10.082, "alpha": 99.86, "beta": 100.43, "gamma": 114.91}, "sites": [["Li", "2i", 0.2334, 0.4598, 0.256], ["C", "2i", 0.1422, 0.8826, 0.4746], ["C", "2i", 0.1643, 0.6044, 0.7501], ["C", "2i", 0.1582, 0.0604, 0.8575], ["C", "2i", 0.1985, 0.2073, 0.9741], ["C", "2i", 0.2931, 0.8315, 0.1439], ["C", "2i", 0.3178, 0.0096, 0.5643], ["C", "2i", 0.3365, 0.6004, 0.7574], ["C", "2i", 0.3591, 0.2719, 0.4692], ["C", "2i", 0.4133, 0.1896, 0.5644], ["C", "2i", 0.4354, 0.8599, 0.2718], ["N", "2i", -0.0039, 0.788, 0.3992], ["N", "2i", 0.0263, 0.6064, 0.7455], ["N", "2i", 0.2309, 0.3244, 0.068], ["N", "2i", 0.3112, 0.3357, 0.3886], ["N", "2i", 0.4169, 0.9797, 0.6696], ["N", "2i", 0.4276, 0.727, 0.3286], ["H", "2i", 0.036, 0.9412, 0.8556], ["H", "2i", 0.1315, 0.0959, 0.7597], ["H", "2i", 0.2736, 0.0301, 0.8668], ["H", "2i", 0.331, 0.5303, 0.6544], ["H", "2i", 0.3587, 0.5291, 0.833], ["H", "2i", 0.4489, 0.7367, 0.7883], ["F", "2i", 0.1511, 0.6671, 0.1035], ["F", "2i", 0.2267, 0.9504, 0.1632], ["F", "2i", 0.3665, 0.8562, 0.0348]], "relaxed_in": "r²SCAN+rVV10", "starting_structure": "a measured one from the Crystallography Open Database"}, "values": {"r²SCAN_gap_without_the_coupling_eV": 3.76, "r²SCAN_gap_with_the_coupling_eV": 3.76, "valence_top_at": "zone-boundary point k = (0, 0.5, 0)", "conduction_bottom_at": "Γ", "valence_spin_splitting_meV": 0, "valence_spin_splitting_coefficient_α_eV_Å": 0, "conduction_spin_splitting_meV": 0, "conduction_spin_splitting_coefficient_α_eV_Å": 0}, "ground_state": {"method": "r²SCAN+rVV10", "program": "dft", "energy_above_hull_meV_per_atom": 373, "magnetic_order": "none"}, "notes_on_the_results": {"notes": ["Without the coupling, neither edge is a threefold level that lies clear of the other bands, so no split-off energy is given.", "The remaining notes are on the crystal's structure and ground state.", "Its volume ends 7% smaller than in the measured structure from which it began. The calculation leaves out thermal and zero-point expansion."]}, "run_times": {"this_property": ["r²SCAN single point, 2 runs (52 atoms): 17 s (18 k-points) and 28 s (75 k-points) on 16 vCPUs (Intel Xeon).", "r²SCAN single point with band energies, 2 runs (52 atoms, 18 k-points): 12 s (bands at 30 k-points) and 28 s (bands at 97 k-points) on 16 vCPUs.", "r²SCAN+SOC single point with band energies (52 atoms, 18 k-points, with a search for the band edges over many further k-points): 30 s on 16 vCPUs (Intel Xeon).", "Together these used 31 vCPU-minutes."]}}